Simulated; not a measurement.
{"formula": "Ga3AlSb4", "space_group": "P-43m", "property": "band gap under pressure", "method": {"name": "r²SCAN+rVV10, from cells of slightly less and more volume with the shape and atoms relaxed, at 0 K", "program": "dft", "known_error": "In our tests of r²SCAN on nine mostly stiff crystals without moments, the gap's dE/d ln V was on average 1.0 eV from the measured one and its dE/dP 7 meV per GPa, though a soft crystal's error per GPa can be many times that."}, "notes": ["The slopes leave out spin–orbit coupling, which can change them.", "The remaining notes are on the crystal's structure and ground state.", "Without spin–orbit coupling, a narrow gap in r²SCAN+rVV10 of a compound of Sb, Te, Hg or Tl can be too wide as well as too narrow.", "With spin–orbit coupling a gap in r²SCAN+rVV10 is usually too narrow, so it needn't be nearer the real one than the gap without."], "values": {"gap_slope_with_pressure_meV_per_GPa": null, "gap_slope_with_log_volume_eV": null, "least_direct_gap_slope_with_log_volume_eV": -6.05, "hydrostatic_bulk_modulus_GPa": 56.3}, "structure": {"cell": {"a": 6.119}, "sites": [["Ga", "3c", 0, 0.5, 0.5], ["Al", "1a", 0, 0, 0], ["Sb", "4e", 0.2507, 0.2507, 0.2507]], "relaxed_in": "r²SCAN+rVV10", "starting_structure": "an ordered model of a disordered alloy, made by putting other elements into a structure from the Materials Project or the Crystallography Open Database and relaxing it with the learned potential PET-OMat"}, "ground_state": {"method": "r²SCAN+rVV10", "program": "dft", "energy_above_hull_meV_per_atom": 2, "band_gap_eV": 0.72, "band_gap_with_spin_orbit_eV": 0.5, "magnetic_order": "none"}, "notes_on_the_results": {"notes": ["With 2% less and more volume (steps of 0.02 in ln V), and the shape and atoms relaxed, the pressure changes by +1.18 and −1.07 GPa, which is a bulk modulus of 56.3 GPa.", "The r²SCAN+rVV10 gap changes by +49 meV when squeezed and by −93 meV when stretched. Those make no single slope, as the bottom of the conduction bands moves to another k-point when stretched. The squeezed side alone gives a dE/d ln V of −2.44 eV and the stretched side −4.64, and neither counts as a result.", "The least direct gap changes by +117 meV when squeezed and by −126 meV when stretched, so its dE/d ln V is −6.05 eV and its dE/dP is 107.5 meV per GPa."]}, "run_times": {"this_property": ["r²SCAN+rVV10 relaxation in a fixed cell, 3 runs (8 atoms, 256 k-points): from 5 s (1 step) to 6 s (2 steps) on 16 vCPUs (AMD EPYC), summing to 17 s.", "r²SCAN+rVV10 single point with band energies, 3 runs (8 atoms, 5×5×5 k-mesh, bands at 26 k-points): 9 to 10 s each on 4 vCPUs (AMD EPYC), summing to 29 s.", "Together these used 6.5 vCPU-minutes."]}}